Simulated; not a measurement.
{"material": "amorphous Si₈₅Ge₁₅ oxide", "family": "silicate glasses and oxynitrides", "design": {"base": "Si", "second": "Ge", "second_percent": 15, "third": null, "third_percent": 0, "fourth": null, "fourth_percent": 0, "nitrogen": 0}, "nominal_atomic_percent": {"Ge": 5.0, "O": 66.67, "Si": 28.33}, "method": "One cell of this glass, which learned potentials quenched from the melt and DFT then relaxed. One cell's values scatter about the glass's. Springs kept the hot anions from pairing. So fast a quench leaves more disorder than a real glass has, and the composition may really crystallise or unmix. VASP then calculated the cells in r²SCAN+rVV10 at one k-point, without spin. A learned potential proposes how the ions follow a strain or a field, and directions in which it slides are pinned. That can leave one cell's modulus a fifth too high. The moduli are Voigt's averages, an upper bound. Neighbours are counted within 1.32 times the cation's usual distance to its three nearest anions, and their means are over the cations. The mean bond length averages each kind of bond's median. The formation energy is from the elements' crystals and molecules, with no correction. The electrons' responses are plain r²SCAN's. The spectrum is of independent electrons on a finer mesh, with the empty bands raised by HSE06's shift. Tauc's line is fitted where α is 30,000 to 100,000 per cm, and no gap is given where it ends well below the cells' lowest transitions. The index is at 633 nm, from ε∞ in a finite field, with that spectrum's dispersion.", "check_against_measurements": {"summary": "Against measurements on dense films and bulk glasses of oxides and oxynitrides, this method's mean error, and its root-mean-square error in a change, were: density 1% low and 5% (45 cases); Young's modulus 18% low and 21% (29 cases); index 1% high and 3% (34 cases); dielectric constant κ 3% low and 37% (76 cases); Tauc gap 13% low and 23% (31 cases, and 1 with no value). Over amorphous materials of all sorts, they were 1% high and 2% for 50 bond lengths, and 1% high and 13% for 53 coordination numbers. No formation energy or thermal conductivity was compared.", "properties": {"density": {"bar": "met", "least_change_taken_as_resolved": "12%"}, "Young's modulus": {"bar": "missed, with an error in a change of 21% (23% among films), against a bar of 11% and 64% for predicting no change", "least_change_taken_as_resolved": "26%"}, "refractive index": {"bar": "missed, with an error in a change of 4.1% among films, against a bar of 3.5% and 19% for predicting no change", "least_change_taken_as_resolved": "7%"}, "dielectric constant κ": {"bar": "missed, with an error in a change of 37% (45% among films), against a bar of 15% and 90% for predicting no change", "least_change_taken_as_resolved": "57%"}, "Tauc gap": {"bar": "missed, with an error in a change of 23%, against a bar of 9% and 39% for predicting no change", "least_change_taken_as_resolved": "26%"}, "mean bond length": {"bar": "missed, with an error in a change of 2.7% among films, against a bar of 2% and 22% for predicting no change", "least_change_taken_as_resolved": "4%"}, "mean coordination number": {"bar": "missed, with an error in a change of 13% (15% among films), against a bar of 10% and 69% for predicting no change", "least_change_taken_as_resolved": "17%"}}}, "atoms_in_the_cell": {"Ge": 5, "O": 66, "Si": 28}, "density_g_per_cm3": 2.618, "youngs_modulus_gpa": 68.471, "mean_coordination": 4.03, "mean_bond_length_angstrom": 1.642, "formation_energy_ev_per_atom": -2.762, "bulk_modulus_gpa": 39.414, "shear_modulus_gpa": 28.283, "failures": [], "structure_from_the_learned_potential": {"cubic_cell_side_angstrom": 11.206, "positions_angstrom": {"Ge": [[2.207, 6.87, 1.362], [3.359, 1.198, 0.324], [10.283, 7.559, 4.767], [1.245, 4.745, 10.716], [8.505, 1.405, 1.261]], "O": [[2.177, 7.519, 3.034], [6.401, 6.64, 2.077], [8.7, 6.473, 8.937], [10.399, 9.791, 0.318], [1.432, 8.393, 0.768], [8.208, 4.507, 10.718], [10.108, 6.794, 3.212], [1.024, 9.439, 9.572], [1.055, 4.691, 6.36], [4.721, 2.506, 4.885], [1.597, 0.985, 0.683], [1.319, 3.505, 0.804], [2.968, 10.955, 8.803], [10.123, 6.199, 5.814], [2.833, 9.67, 4.525], [9.733, 4.607, 1.811], [8.327, 9.672, 9.781], [3.014, 2.153, 7.675], [10.901, 1.834, 7.004], [5.001, 11.078, 4.091], [0.44, 4.614, 3.808], [0.028, 6.28, 8.184], [4.663, 6.746, 7.58], [10.578, 7.622, 10.283], [5.471, 8.665, 0.741], [9.93, 8.504, 7.733], [6.372, 1.97, 3.099], [0.106, 2.051, 2.67], [8.947, 8.571, 5.252], [0.569, 8.421, 4.934], [5.205, 4.54, 6.353], [5.638, 4.185, 1.498], [9.967, 2.395, 0.471], [6.931, 0.219, 8.176], [8.177, 11.042, 0.706], [4.117, 0.083, 6.423], [1.394, 2.414, 5.081], [4.848, 8.887, 5.945], [8.885, 10.795, 6.603], [8.308, 2.161, 7.149], [3.663, 2.235, 10.187], [2.284, 6.1, 10.839], [10.71, 4.733, 10.479], [6.733, 6.704, 10.674], [3.466, 8.715, 10.179], [8.103, 8.426, 0.921], [4.083, 4.365, 8.693], [5.269, 5.057, 3.837], [8.935, 1.192, 2.921], [6.828, 0.912, 5.516], [4.33, 1.944, 1.56], [9.687, 2.776, 4.893], [2.791, 8.616, 7.661], [0.727, 5.875, 1.538], [5.708, 9.697, 9.565], [7.365, 8.928, 7.512], [2.897, 7.225, 5.532], [2.984, 4.416, 4.682], [9.828, 4.195, 7.263], [3.823, 6.118, 1.706], [4.147, 10.873, 0.253], [1.647, 3.742, 9.322], [7.103, 2.265, 0.733], [1.598, 0.172, 6.594], [6.54, 5.104, 8.615], [10.919, 0.505, 4.691]], "Si": [[7.709, 0.701, 6.842], [7.551, 5.676, 9.732], [10.87, 5.473, 2.661], [3.845, 7.823, 6.704], [6.696, 7.601, 0.819], [1.461, 4.031, 4.943], [7.066, 9.917, 8.776], [5.2, 5.544, 2.288], [2.541, 9.392, 9.04], [2.95, 0.563, 7.405], [4.549, 4.124, 4.944], [0.567, 2.164, 1.156], [9.596, 4.164, 0.253], [10.093, 7.268, 8.788], [4.204, 10.201, 5.208], [3.094, 3.138, 8.965], [5.809, 2.606, 1.71], [10.201, 1.657, 3.804], [9.662, 2.772, 6.562], [8.803, 9.168, 6.758], [10.909, 5.349, 6.916], [8.791, 9.667, 0.129], [5.709, 1.309, 4.426], [0.633, 1.194, 5.855], [5.133, 5.208, 7.814], [2.117, 8.193, 4.452], [4.708, 9.51, 10.815], [0.332, 8.787, 10.892]]}}, "structure_relaxed_by_dft": {"cubic_cell_side_angstrom": 11.183, "positions_angstrom": {"Ge": [[2.2, 6.859, 1.353], [3.325, 1.193, 0.325], [10.26, 7.542, 4.764], [1.236, 4.737, 10.688], [8.463, 1.403, 1.262]], "O": [[2.132, 7.481, 3.038], [6.417, 6.62, 2.076], [8.689, 6.459, 8.917], [10.379, 9.801, 0.312], [1.429, 8.389, 0.773], [8.179, 4.503, 10.701], [10.084, 6.784, 3.206], [1.021, 9.424, 9.545], [1.073, 4.68, 6.35], [4.713, 2.494, 4.859], [1.564, 0.968, 0.677], [1.318, 3.488, 0.796], [2.976, 10.933, 8.789], [10.111, 6.184, 5.815], [2.837, 9.643, 4.504], [9.711, 4.582, 1.814], [8.315, 9.675, 9.752], [3.014, 2.148, 7.652], [10.883, 1.817, 7.002], [5.013, 11.048, 4.066], [0.44, 4.608, 3.802], [0.054, 6.274, 8.182], [4.663, 6.732, 7.567], [10.552, 7.618, 10.276], [5.468, 8.655, 0.761], [9.918, 8.488, 7.719], [6.368, 1.975, 3.069], [0.096, 2.056, 2.672], [8.927, 8.561, 5.243], [0.569, 8.407, 4.954], [5.19, 4.522, 6.34], [5.61, 4.185, 1.469], [9.945, 2.386, 0.468], [6.881, 0.215, 8.15], [8.131, 11.011, 0.725], [4.123, 0.081, 6.399], [1.39, 2.402, 5.072], [4.852, 8.862, 5.925], [8.865, 10.781, 6.609], [8.291, 2.16, 7.169], [3.65, 2.232, 10.168], [2.285, 6.092, 10.811], [10.678, 4.734, 10.451], [6.713, 6.704, 10.641], [3.453, 8.688, 10.17], [8.106, 8.399, 0.907], [4.071, 4.362, 8.68], [5.275, 5.04, 3.821], [8.904, 1.19, 2.92], [6.835, 0.927, 5.491], [4.296, 1.949, 1.564], [9.662, 2.77, 4.903], [2.795, 8.602, 7.641], [0.718, 5.858, 1.519], [5.69, 9.653, 9.551], [7.346, 8.903, 7.497], [2.899, 7.199, 5.519], [2.985, 4.402, 4.646], [9.828, 4.186, 7.275], [3.829, 6.147, 1.71], [4.138, 10.856, 0.255], [1.63, 3.734, 9.288], [7.066, 2.258, 0.699], [1.604, 0.156, 6.58], [6.535, 5.087, 8.589], [10.886, 0.491, 4.686]], "Si": [[7.685, 0.709, 6.835], [7.535, 5.668, 9.71], [10.846, 5.462, 2.653], [3.847, 7.804, 6.688], [6.693, 7.588, 0.819], [1.465, 4.019, 4.928], [7.04, 9.895, 8.759], [5.2, 5.541, 2.276], [2.54, 9.371, 9.024], [2.956, 0.558, 7.387], [4.546, 4.112, 4.923], [0.542, 2.159, 1.15], [9.57, 4.156, 0.249], [10.082, 7.254, 8.778], [4.21, 10.176, 5.183], [3.082, 3.132, 8.944], [5.779, 2.606, 1.685], [10.17, 1.653, 3.804], [9.645, 2.765, 6.573], [8.786, 9.152, 6.749], [10.906, 5.337, 6.917], [8.772, 9.658, 0.126], [5.713, 1.308, 4.398], [0.632, 1.178, 5.846], [5.126, 5.191, 7.8], [2.108, 8.171, 4.449], [4.696, 9.485, 10.808], [0.33, 8.787, 10.876]]}}, "run_times": ["melt and quench on the learned potential PET-MAD-S 1.6 (with VASP's single points, to correct its pressure), 6 runs (99 atoms): 6,805 to 8,438 s each on 4 vCPUs (AMD EPYC).", "r²SCAN+rVV10 relaxation in VASP, 6 runs (99 atoms): 420 to 980 s each on 16 vCPUs (AMD EPYC).", "r²SCAN response to a field in VASP, 4 runs (99 atoms): 1,297 to 1,953 s each on 16 vCPUs (AMD EPYC).", "r²SCAN+rVV10 force constants in VASP, 4 runs (99 atoms): 643 to 1,640 s each on 16 vCPUs (AMD EPYC).", "r²SCAN+rVV10 elastic constants in VASP, 6 runs (99 atoms): 1,588 to 2,943 s each on 16 vCPUs (AMD EPYC).", "HSE06 levels in VASP, 4 runs (99 atoms): 151 to 218 s each on 16 vCPUs (AMD EPYC).", "r²SCAN optical spectrum in VASP, 4 runs (99 atoms): 483 to 1,256 s each on 16 vCPUs (AMD EPYC, Intel Xeon).", "r²SCAN response to a field in VASP (again, by damped steps, as the Born charges had missed their sum rule), 3 runs (99 atoms): 1,747 to 2,815 s each on 16 vCPUs (AMD EPYC, Intel Xeon)."]}